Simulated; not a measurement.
{"formula": "TaAuZn", "space_group": "P4/nmm", "property": "relaxed structure and formation energy", "method": {"name": "r²SCAN", "program": "our DFT code", "known_error": "On alloys and other crystals with few anions or none in our tests, it missed measured formation enthalpies by 0.05 eV per atom and volumes by 1.5% on average. Its competing phases and elements may have used any of our builds. Put on one zero, their energies agreed within 0.13 meV per atom in nine of ten, but about one magnetic run in fifty ended in another state."}, "notes": ["A learned potential took the relaxation's first steps, and DFT finished it. No distortion of lower symmetry was looked for, except any that an order of spins or orbitals brings, so the crystal may be unstable against one.", "The values with spin–orbit coupling rest on a further run, with no atom moved. All the others leave it out. In our tests on six compounds, our DFT code and VASP differed by 0.01 eV per atom on average in the coupling's effect on the formation energy.", "The hull is built from a list of measured and predicted phases of these elements, in the same method. Most of those were relaxed by a learned potential and then loosely by DFT, which in a few left the potential's cell as it was.", "In our tests the cohesive energies of 22 transition metals missed by 0.4 eV per atom on average, and a compound carries its elements' errors in proportion.", "The states at the Fermi level are averaged over about 0.1 eV.", "The formation energy is relative to bcc Ta, fcc Au and hcp Zn.", "Our list of phases has no other structure of this formula, so none was compared."], "values": {"formation_energy_eV_per_atom": -0.125, "energy_above_hull_meV_per_atom": 66, "cohesive_energy_eV_per_atom": 4.41, "band_gap_eV": 0.0, "states_at_fermi_level_per_eV_per_atom": 0.36, "unenhanced_sommerfeld_coefficient_mJ_per_K2_per_mol_of_atoms": 0.84, "density_g_per_cm3": 15.01, "volume_Å3_per_atom": 16.35, "magnetic_order": "none", "formation_energy_with_spin_orbit_eV_per_atom": -0.139, "band_gap_with_spin_orbit_eV": 0.0, "states_at_fermi_level_with_spin_orbit_per_eV_per_atom": 0.36, "dimensions_of_bonding": 3, "is_polar": false, "nearest_neighbours_Å": {"Zn–Zn": 2.65, "Au–Zn": 2.75, "Ta–Ta": 2.9}, "neighbours": {"Ta": "8 Ta (4 at 2.90 and 4 at 3.02 Å) and 4 Au at 2.91 Å [cuboctahedron]", "Au": "4 Zn at 2.75 Å, 4 Au at 2.90 Å and 4 Ta at 2.91 Å [cuboctahedron]", "Zn": "8 Zn (4 at 2.65 and 4 at 2.90 Å) and 4 Au at 2.75 Å [cuboctahedron]"}, "shortest_distances_of_other_pairs_Å": {"Ta–Zn": 3.9}, "lowest_mixture_of_other_formulas": [{"formula": "AuZn", "space_group": "P2_13", "share_of_atoms": 0.384, "formation_energy_eV_per_atom": -0.232, "structure_is_by_analogy": true}, {"formula": "Ta3Au2", "space_group": "I4/mmm", "share_of_atoms": 0.353, "formation_energy_eV_per_atom": -0.172, "structure_is_by_analogy": true}, {"formula": "Ta6Zn7", "space_group": "R-3m", "share_of_atoms": 0.263, "formation_energy_eV_per_atom": -0.154, "structure_is_from": "the Materials Project"}], "energy_above_that_mixture_meV_per_atom": 66}, "structure": {"origin_choice": 2, "cell": {"a": 2.895, "c": 11.705}, "sites": [["Ta", "2c", 0.25, 0.25, 0.0948], ["Au", "2c", 0.25, 0.25, 0.7285], ["Zn", "2c", 0.25, 0.25, 0.4282]], "relaxed_in": "r²SCAN", "before_relaxation": {"source": "a calculated one from the Alexandria database", "space_group": "P4/nmm", "origin_choice": 2, "cell": {"a": 2.918, "c": 11.894}, "sites": [["Ta", "2c", 0.25, 0.25, 0.0938], ["Au", "2c", 0.25, 0.25, 0.7314], ["Zn", "2c", 0.25, 0.25, 0.4273]]}}, "notes_on_the_results": {"notes": ["The AuZn in the mixture lies 10 meV per atom below a measured form, which is in space group Pm-3m (COD 1510322).", "No lower state came from starting with parallel or opposed spins."]}, "run_times": {"relaxation_and_ground_state": ["The learned potential PET-MAD, first guess at the structure, which DFT may not use (6 atoms): 11 s on 4 vCPUs (Intel Xeon).", "Our DFT code, r²SCAN single point, 9 runs: from 6 s (6 atoms, 324 k-points, light settings) to 19 s (12 atoms, 162 k-points, spin-polarised, light settings) on 4 vCPUs (AMD EPYC), summing to 95 s.", "Our DFT code, r²SCAN single point, 2 runs (12 atoms, 216 k-points, spin-polarised, light settings): 9 to 15 s each on 16 vCPUs (AMD EPYC).", "Our DFT code, r²SCAN relaxation (6 atoms, 392 k-points, 6 steps): 15 s on 4 vCPUs (AMD EPYC).", "Our DFT code, r²SCAN relaxation (6 atoms, 864 k-points, 4 steps): 8 s on 16 vCPUs (AMD EPYC).", "Our DFT code, r²SCAN single point with band energies (6 atoms, 484 k-points, bands at 207 k-points): 20 s on 4 vCPUs (AMD EPYC).", "Our DFT code, r²SCAN single point with density of states (6 atoms, 200 k-points, 1,600-point k-mesh for the density of states): 15 s on 4 vCPUs (AMD EPYC).", "Our DFT code, r²SCAN+SOC single point with density of states (6 atoms, 200 k-points, 1,600-point k-mesh for the density of states): 13 s on 16 vCPUs (AMD EPYC).", "Together these used 22 vCPU-minutes."]}}